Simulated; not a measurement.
{"formula": "Mn3FeCo4", "space_group": "P4/mmm", "property": "magnetic moments under pressure", "method": {"name": "r²SCAN, from cells of slightly less and more volume with the shape and atoms relaxed, at 0 K", "program": "dft", "known_error": "In our tests of r²SCAN on three strongly magnetic metals, the net moment's fall with pressure was within 12% of the measured one in two of them, but three times too small in YFe₂, and in 29 crystals whose d ln m/d ln V was 1 or more, another meta-GGA found no magnetic order in half, and typically differed by a factor of two in the rest."}, "notes": ["r²SCAN can give V, Cr or Mn moments that are too large, or that the real metal lacks, and may then make it far too soft. In one test, on ten metals in which a third or more of the atoms were of those elements and had at least 1 μB, three bulk moduli were 24 to 43% below the measured ones, and the rest within 18%.", "The remaining notes are on the crystal's structure and ground state.", "r²SCAN puts the magnetic metals Cr, Fe and Co too low in energy beside many of their compounds, so one that has been made can seem unstable, most of all where that element is among its competing phases.", "r²SCAN can give a metal moments that are too large, or that the real one lacks, and can choose the wrong order.", "r²SCAN's large moments on Mn made several metals' volumes over 5% too large in our tests."], "structure": {"cell": {"a": 2.84, "c": 11.39}, "sites": [["Mn", "1a", 0, 0, 0], ["Mn", "2g", 0, 0, 0.2495], ["Fe", "1b", 0, 0, 0.5], ["Co", "2h", 0.5, 0.5, 0.1241], ["Co", "2h", 0.5, 0.5, 0.3789]], "relaxed_in": "r²SCAN", "starting_structure": "a calculated one from the Alexandria database"}, "values": {"log_moment_slope_with_log_volume": 0.31, "hydrostatic_bulk_modulus_GPa": 203}, "ground_state": {"method": "r²SCAN", "program": "dft", "energy_above_hull_meV_per_atom": 48, "magnetic_order": "ferromagnetic"}, "notes_on_the_results": {"notes": ["With 2% less and more volume (steps of 0.02 in ln V), and the shape and atoms relaxed, in the same magnetic order, the pressure changes by +4.27 and −3.84 GPa, which is a bulk modulus of 203 GPa. Each 1% of volume changes a by 0.33% and c by 0.34%.", "The integral of the spin density's size, which is 2.39 μB per atom, changes by −0.59% when squeezed and by +0.66% when stretched, so d ln m/d ln V is 0.31. The net moment changes by −0.038 and +0.050 μB per formula unit."]}, "run_times": {"this_property": ["r²SCAN relaxation in a fixed cell, 5 runs (8 atoms, 864 k-points, spin-polarised): from 11 s (1 step) to 22 s (4 steps) on 16 vCPUs (AMD EPYC), summing to 85 s."]}}